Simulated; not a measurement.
{"formula": "HfTiCo2Ir2Ga2", "space_group": "P-4m2", "property": "altermagnetism and spin splitting", "method": {"name": "r²SCAN", "program": "The DFT code and BoltzTraP2 26.3.1", "known_error": "Its classing of a given order agreed with a second analysis for all 137 antiferromagnets in our tests, and r²SCAN overstated the largest splitting by 40% in the one metal that we set against photoemission (Yang et al., arXiv:2405.12575)."}, "notes": ["These values belong to the calculated collinear order, which may well not be the real one, and another order would have others.", "In the calculated order, spins are opposed in all of the Co–Co pairs at 4.23 Å and in none at 4.30 Å. The real crystal's pattern can be another.", "The remaining notes are on the crystal's structure and ground state.", "r²SCAN can give a metal moments that are too large, or that the real one lacks, and can choose the wrong order."], "values": {"is_altermagnet": true, "largest_spin_moment_within_a_sphere_μB": 1.47, "wave_type": "d", "mean_splitting_in_the_top_1_eV_of_filled_states_eV": 0.053, "mean_splitting_in_the_bottom_1_eV_of_empty_states_eV": 0.12, "largest_splitting_in_those_filled_states_eV": 0.469, "largest_spin_polarisation_of_a_current_percent": null, "is_clearly_below_other_sorts_of_order": false, "best_other_order_less_best_altermagnet_meV_per_magnetic_atom": 2.7}, "structure": {"cell": {"a": 4.302, "c": 6.135}, "sites": [["Hf", "1a", 0, 0, 0], ["Ti", "1c", 0.5, 0.5, 0.5], ["Co", "2g", 0, 0.5, 0.2608], ["Ir", "2g", 0, 0.5, 0.7399], ["Ga", "1b", 0.5, 0.5, 0], ["Ga", "1d", 0, 0, 0.5]], "relaxed_in": "r²SCAN", "starting_structure": "a calculated one from the Open Quantum Materials Database"}, "ground_state": {"method": "r²SCAN", "program": "dft", "energy_above_hull_meV_per_atom": 0, "magnetic_order": "antiferromagnetic"}, "notes_on_the_results": {"notes": ["It is an altermagnet, of d-wave type. No translation or inversion takes one spin's atoms to the other's, but a fourfold rotoinversion does. So the two spins' bands are split, with a sign that changes across two surfaces through Γ. Of the orders that were searched, the best that isn't an altermagnet lies within 4 meV per Co of it, which is too close to rank. That compares the best order of each sort on the structure and k-points of the search's rougher runs, and so leaves out what each gains by relaxing. The two oppose about the same shares of the near pairs of spins, so a list of orders by those shares may show them as one. An order that alternates from cell to cell is no altermagnet. For each of the 5 distinct ways to double the cell, the one that is most like this order was also run, with no atom moved from this order's own relaxed structure. The lowest of those, which alternates across the (110) planes, lies within 4 meV per Co of it, which is too close to rank. The energy that is given for the best other order counts the lowest of the doubled cells too.", "The splittings leave out spin–orbit coupling, and are between each band and the same band of the other spin at its k-point. A mean splitting is over a mesh of 1,009 k-points that is skewed to keep off the planes where symmetry allows no splitting. The largest splitting found in the top 1 eV of the filled states is 0.47 eV, between −0.03 and +0.44 eV from the Fermi level, at a point near k = (0.5, 0, 0.29). Bands are paired in order of energy, which understates a splitting where they cross. By BoltzTraP2, at 300 K and with one relaxation time for both spins, a current is polarised by 3% at most, which is less than the k-mesh resolves. Here k is in the reciprocal axes of the conventional cell."]}, "run_times": {"this_property": ["r²SCAN single point with band energies (8 atoms, 768 k-points, bands at 504 k-points, spin-polarised): 39 s on 16 vCPUs (AMD EPYC).", "BoltzTraP2, band interpolation and Boltzmann transport for one spin (8 atoms, 3 bands, 324 irreducible k-points): 3 s on 16 vCPUs (AMD EPYC).", "r²SCAN single point (8 atoms, 432 k-points, spin-polarised): 35 s on 4 vCPUs (AMD EPYC).", "r²SCAN single point, 5 runs (16 atoms, spin-polarised): from 21 s to 61 s (both of those: 216 k-points) on 16 vCPUs, summing to 3.4 min.", "Together these used 67 vCPU-minutes."]}}